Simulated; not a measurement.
{"formula": "Cs2DyCl5", "space_group": "Pnma", "property": "large polarons", "method": {"name": "r²SCAN+rVV10, by Fröhlich's model and Feynman's solution of it, from the band masses, the Born charges and the vibrations at Γ, with the response to a field in r²SCAN", "program": "our DFT code", "known_error": "In our tests on six simple semiconductors and halides, the electrons' coupling lay within 20% of the value that follows from measurements in five (listed by Devreese, arXiv:cond-mat/0004497) and was half of it in CuCl (whose measured phonon we took from memory), and holes, edges of d or f bands and compounds of Pb, Bi or Po weren't tested; none of those tests used our PAW files with 4f in the core."}, "notes": ["With 4f held in the core, the band edges are those of the other electrons, and the real crystal may have a 4f level between them.", "Masses are in electron masses, at the polar phonons' energy from each band edge, and α is the Fröhlich coupling. The model leaves out short-range forces, which can trap a carrier whatever its α.", "Here k is in the reciprocal vectors of the cell that is given.", "The remaining notes are on the crystal's structure and ground state.", "Dy is calculated as trivalent, with its 4f electrons held in the core, so their moment and levels are left out. Its PAW file is pslibrary's, regenerated with an added f projector that was set by agreement with VASP.", "The gap in r²SCAN+rVV10 is usually too narrow, but the 4f levels that are left out, above all Pr's and Tb's, can really lie inside a wide gap, and make the real one narrower still."], "caution": "Some of these results are doubtful; see the notes after them.", "structure": {"cell": {"a": 9.359, "b": 7.399, "c": 15.139}, "sites": [["Cs", "4c", 0.029, 0.25, 0.2087], ["Cs", "4c", 0.3299, 0.25, 0.9157], ["Dy", "4c", 0.3162, 0.25, 0.5668], ["Cl", "4a", 0, 0, 0], ["Cl", "4c", 0.205, 0.25, 0.4075], ["Cl", "4c", 0.4837, 0.25, 0.7029], ["Cl", "8d", 0.1577, 0.5093, 0.6204]], "relaxed_in": "r²SCAN+rVV10", "starting_structure": "a measured one from the Crystallography Open Database"}, "values": {"electron_frohlich_coupling": null, "electron_polaron_binding_meV": null, "electron_polaron_mass_m_e": null, "hole_frohlich_coupling": null, "hole_polaron_binding_meV": null, "hole_polaron_mass_m_e": null, "mean_longitudinal_polar_phonon_meV": null}, "ground_state": {"method": "r²SCAN+rVV10", "program": "our DFT code", "energy_above_hull_meV_per_atom": 0, "magnetic_order_without_4f_moments": "none"}, "notes_on_the_results": {"notes": ["A vibration at Γ is too near zero to tell whether the crystal would distort. It lies at 13i cm⁻¹, and its kinetic energy is 48% Cs, 39% Cl and 13% Dy.", "ε∞ is 2.74. What follows is for the undistorted crystal, and leaves out any vibration that stays imaginary with the long wave's own field. By the others, 1/ε∞ − 1/ε₀, as a mean over directions, is 0.216. The longitudinal polar modes that screen most lie between 10 and 36 meV. One mean stands for them only roughly. Of all this, only ε∞ counts as a value.", "Electrons, at Γ: the conductivity mass is 1.2, and α uses ⟨√m⟩² = 2.8, over 2 bands. Summed over the polar modes, α is 9.52, and with a mean phonon of 20 meV the length √(ħ/2mω) is 8.1 Å. The polaron is bound by 256 meV, and its mass is 700. With the band's anisotropy, the coupling is taken to add to the polaron's mass as α = 13.94 would in a round band. The bands' mixing, which is left out, would make the polaron heavier. By direction and band, the masses run from about 0.53 to 250 or more, so one mass stands for them only roughly. The polaron's binding and mass are unsure, since so strongly coupled a carrier may well trap itself and hop, which a large polaron's model doesn't describe. None of these numbers for the electrons counts as a value, since the crystal may distort, and since in some directions their band turns back short of the energy at which its mass is fitted, which can make the conductivity mass several times too light.", "Holes, at Γ: the conductivity mass is 1.7, and α uses ⟨√m⟩² = 2.6. Summed over the polar modes, α is 9.22, and with a mean phonon of 20 meV the length √(ħ/2mω) is 8.5 Å. The polaron is bound by 243 meV, and its mass is 190. By direction and band, the masses run from about 1.1 to 4.6 or more, so one mass stands for them only roughly. The polaron's binding and mass are unsure, since so strongly coupled a carrier may well trap itself and hop, which a large polaron's model doesn't describe. None of these numbers for the holes counts as a value, since the crystal may distort, and since in some directions their band turns back short of the energy at which its mass is fitted, which can make the conductivity mass several times too light, and since in r²SCAN+rVV10 another valley at the zone-boundary point k = (0.5, 0, 0.5), or a flat stretch of the band, lies within 0.05 eV of their edge, and the model leaves that out."]}, "run_times": {"this_property": ["Our DFT code, r²SCAN+rVV10 finite-difference Γ-point phonons with their ground state (32 atoms, 12 k-points): 32 min on 16 vCPUs (AMD EPYC).", "Our DFT code, r²SCAN DFPT permittivity and Born charges with their ground state (32 atoms, 12 k-points, 16-point k-mesh for the field's response in a reduced basis): 6.8 min on 16 vCPUs (AMD EPYC).", "Our DFT code, r²SCAN+rVV10 single point with band energies, 4 runs (32 atoms, 12 k-points): from 13 s (bands at 8 k-points) to 46 s (bands at 56 k-points) on 16 vCPUs, summing to 89 s.", "Together these used 11 vCPU-hours."]}}